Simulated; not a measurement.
{"film": "amorphous In–Ga–Zn oxide (In:Ga:Zn = 4:1:1)", "defect": "one added H", "method": "Plane-wave PAW DFT in VASP 6.6.1, with the potentials In_d, Ga_d_GW, Zn, O and H, at 450 eV, in a periodic amorphous cell of about 72 metal atoms, made self-consistent at the one k-point (¼, ¼, ¼). Each run begins with a rough one in PBEsol, which in a charged cell gives a BRMIX warning, as it starts from neutral atoms. Every run is a single point at a structure that r²SCAN relaxed in our DFT code, in a cell that a learned potential had quenched. A defect's structure is a minimum from a search about one site. It needn't be the lowest there, nor its charge the stable one. The cell has one defect for about 100 O, and a uniform background cancels any charge. Its O are matched to the perfect film's by the least movement, which also names any vacant site, and a distance from the defect is from the nearest of that site and its H. r²SCAN and LAK are meta-GGAs, and HSE06 is a screened hybrid. A quadrupole coupling, as NMR sees it, is C_Q = eQV_zz/h, where V_zz is the largest principal value in size of the electric field gradient at the nucleus, with the atoms at rest and no spin. η is that tensor's asymmetry, from 0 to 1, and near 1 the sign of C_Q means little. Q is 2.85783 for ²H, −25.58 for ¹⁷O, 772 for ¹¹⁵In, 107 for ⁷¹Ga and 122 for ⁶⁷Zn, in mb (Pyykkö, Mol. Phys. 116, 1328, 2018), the last good to 8%. The cores are frozen, so their polarisation is left out. The atoms described are any H, any hydroxyl's O, the nearest metal to any H on metal and, where electrons are trapped, the nearby metal or pair of metals whose spheres gain most s electrons in r²SCAN. Beside an H, those must also match the metals that hold the electrons in our DFT code. If that leaves no O or no metal, the most changed one is added, which is that within 4 Å whose 1s level the defect moves most, up or down. In, Ga and Zn count as bonded to O within 2.65, 2.35 and 2.5 Å, and to H within 2.45, 2.2 and 2.25, and H to O within 1.3.", "film's_making": "The film is modelled by 7 cubic, periodic and stoichiometric cells of 174 atoms, with no surface and no hydrogen of their own. A learned potential cooled each from a melt, at 10 K/ps from 1,900 to 700 K, at no pressure. 1 more of this film's cells was dropped for beginning to crystallise. r²SCAN relaxed the cells to zero pressure, though a cube keeps a shear stress of about 1 GPa, and aged them: it put a vacancy (neutral, and +2) or a proton at each O, or a hydride beside each metal atom, relaxed, undid that and relaxed again, and kept any form that was over 0.04 eV lower with no O–O or metal–metal bond. A wider search can still find lower ones. A sputtered or ALD film isn't made so, and its structure may differ.", "known_errors": "Against PySCF's r²SCAN with all electrons in 11 small molecules, the gradients at In, Ga and Zn were on average 10 to 12% too small with the usual potentials, and 2 to 4% with semicore ones, which free the next s and p shells. With either they were about 4% too small at O, and 3% too large at H. In four cells of amorphous InGaZnO₄, semicore potentials raised In's by 10%, Ga's by 9% and Zn's by 4%. No value here is corrected for that. In five defects' cells with the usual potentials, a cutoff of 600 eV or four k-points moved an element's in r²SCAN by under 1% on average. No larger cell was tried, and no second code has repeated a film.", "lab_check": "Against seven measured couplings of Zn, Ga and O in crystalline oxides and hydroxides, r²SCAN's median miss was 20%, which misses our bar of 15%, LAK's 20% and HSE06's 18%. r²SCAN's were 20 to 26% too small at three Ga, 43% at the one Zn, and up to 17% too large at three O. With semicore potentials, which we tried afterwards, its median miss was 18%. We found none at In or H, or in a film.", "series": "Quadrupole couplings: added H atoms in amorphous In–Ga–Zn oxide (In:Ga:Zn = 4:1:1)", "cell": {"name": "cell 3, site 165", "atoms_with_no_defect": "In48 Ga12 Zn12 O102", "side_Å": 13.18, "film's_density_g/cm³": 6.37}, "charge": "+1", "hydrogen_is": "a hydroxyl", "atoms_within_4_Å_of_the_defect_or_described_below,_by_their_numbers_in_this_cell,_xyz_in_Å": "H 174: 0.00 0.00 0.00; O 107: 0.79 0.35 0.54; O 148: -1.44 -0.27 -0.57; Zn 67: -0.66 1.51 1.42; Zn 65: -0.40 -1.31 -1.87; O 131: 1.40 -0.32 -2.15; In 38: 1.82 -1.23 1.59; In 44: 2.47 0.98 -0.67; In 32: -2.15 -1.44 0.98; O 88: -0.02 -2.33 1.48; Zn 62: -1.76 1.26 -1.80; O 161: -1.48 -0.08 2.46; O 75: -1.34 2.56 -0.11; O 165: 2.37 -2.32 -0.24; O 114: 1.78 2.96 -0.01; O 156: -0.88 -3.12 -1.35; O 123: -1.05 -0.27 -3.41; O 140: 3.42 0.31 1.19; O 125: -0.32 2.32 -2.80; Ga 53: 2.72 -1.63 -1.95; O 87: 0.24 2.49 2.84; O 126: 1.25 -0.59 3.56; In 35: 0.20 3.70 -1.29", "about_this_form": ["The film doesn't go back once this defect is undone, so its changes include a lasting rearrangement."], "nuclei": [{"nucleus": "²H of atom 174", "is": "a hydroxyl's H", "neighbours_(and_how_many_O_each_metal_has)": "nearest O at 1.015 and 1.57 Å; its O has Zn at 2.05 Å (4 O), In at 2.16 Å (6 O), In at 2.16 Å (6 O)", "C_Q_MHz": {"r²SCAN": 0.161, "LAK": 0.157, "HSE06": 0.161}, "η": {"r²SCAN": 0.05, "LAK": 0.06, "HSE06": 0.05}}, {"nucleus": "¹⁷O of atom 107", "is": "a hydroxyl's O", "neighbours_(and_how_many_O_each_metal_has)": "Zn at 2.05 Å (4 O), In at 2.16 Å (6 O), In at 2.16 Å (6 O); H at 1.015 Å", "from_the_defect_Å": 1.01, "in_the_perfect_film": "Zn at 1.97 Å (4 O), Zn at 2.06 Å (4 O), In at 2.13 Å (6 O), In at 2.14 Å (6 O)", "moved_from_there_Å": 0.39, "in_the_perfect_film_in_r²SCAN": {"C_Q_MHz": -1.33, "η": 0.29}, "C_Q_MHz": {"r²SCAN": -3.78, "LAK": -4.08, "HSE06": -3.8}, "η": {"r²SCAN": 0.27, "LAK": 0.24, "HSE06": 0.25}}, {"nucleus": "¹¹⁵In of atom 38", "is": "the most changed metal within 4 Å", "neighbours": "O at 2.15, 2.15, 2.16, 2.18, 2.20 and 2.25 Å; nearest metal Ga at 3.14 Å", "from_the_defect_Å": 2.71, "in_the_perfect_film": "O at 2.08, 2.13, 2.15, 2.18, 2.27 and 2.27 Å; nearest metal Ga at 3.13 Å", "moved_from_there_Å": 0.05, "in_the_perfect_film_in_r²SCAN": {"C_Q_MHz": 92, "η": 0.66}, "C_Q_MHz": {"r²SCAN": 85, "LAK": 85, "HSE06": 89}, "η": {"r²SCAN": 0.56, "LAK": 0.54, "HSE06": 0.55}}], "other_atoms_within_4_Å": {"columns": "the atom (and its neighbours), its distance from the defect in Å, C_Q in MHz in the perfect film in r²SCAN, the same here in r²SCAN, LAK and HSE06, and η here in r²SCAN", "rows": ["O 148 (InZn2) 1.57 -4.03 -3.74 -3.46 -3.97 0.88", "Zn 67 (4 O) 2.18 12.8 18.2 18.5 18.6 0.77", "Zn 65 (4 O) 2.31 23.4 -16.9 -17.2 -17.6 0.99", "O 131 (In2GaZn) 2.59 -2.93 2.32 2.17 2.45 0.57", "In 44 (6 O) 2.74 -214 -198 -197 -208 0.58", "In 32 (6 O, was 5 O) 2.76 -290 318 315 334 0.62", "O 88 (In4, was In3) 2.76 4.45 3.92 3.69 4.13 0.33", "Zn 62 (5 O, was 4 O) 2.82 23.6 15.2 15.6 15.4 0.40", "O 161 (In3Zn) 2.88 -2.66 2.01 -2.00 2.06 1.00", "O 75 (In2Zn2) 2.89 -2.29 -2.77 -2.64 -2.91 0.53", "O 165 (In2Ga, was In3Ga) 3.33 -3.59 -3.60 -3.44 -3.73 0.45", "O 114 (In3Zn) 3.45 1.74 1.86 1.82 1.85 0.69", "O 156 (In3Zn) 3.51 2.11 2.60 2.56 2.61 0.71", "O 123 (In2Zn2, was In3) 3.58 4.72 -3.34 -3.09 -3.60 0.96", "O 140 (In2Ga2) 3.63 3.83 3.81 3.59 3.98 0.49", "O 125 (In3Zn) 3.65 -1.09 -1.39 1.26 1.56 0.99", "Ga 53 (4 O) 3.73 -16.0 -15.4 -15.5 -16.1 0.46", "O 87 (InZn3) 3.78 1.73 -2.03 -1.94 -2.12 0.59", "O 126 (In3Zn) 3.82 3.41 3.88 3.61 4.08 0.24", "In 35 (6 O) 3.92 -154 168 168 177 0.97"]}, "run_times": ["r²SCAN ground state, with core levels and field gradients, in VASP, 2 runs (174 to 175 atoms): 561 to 616 s each on 16 vCPUs (AMD EPYC, Intel Xeon).", "LAK ground state, with core levels and field gradients, in VASP (175 atoms): 528 s on 16 vCPUs (AMD EPYC).", "HSE06 ground state, with core levels and field gradients, in VASP (175 atoms): 2,580 s on 16 vCPUs (Intel Xeon)."]}